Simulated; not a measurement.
{"formula": "ZrS3", "space_group": "Cmcm", "property": "orbital make-up of the electronic states", "method": {"name": "r²SCAN+rVV10, with Löwdin's projections of the states", "program": "our DFT code", "known_error": "In our tests on 61 crystals, our DFT code and VASP agreed within 0.05 eV on a centre and 1 point on a share nine times in ten, but another choice of orbitals often changes a share by 10 to 60% of itself, and typically moves a centre by 0.1 eV, or by 0.3 for an early metal's d and 0.7 for a metal's p."}, "notes": ["Our DFT code projects the states on free atoms' orbitals, made orthogonal by Löwdin's method, and our own script averages over energy, so counts and shares are approximate.", "A shell's centre is the mean energy of the middle 80% of its filled states, over all its element's atoms, and its marks are the means around their 10% and 90% points. Its count includes its share of the bonds, so a formally empty shell has one too.", "Energies are from the valence-band top, and states are counted down to −17 eV. A shell may have gaps between its marks, so its centre is a mean and needn't be a level. Weight in a distant band can pull a mark far out, and the centre too.", "The shares of the highest filled and the lowest empty state are means over any states that are degenerate with them. Those within 0.3 eV can differ, since a flatter band nearby can outweigh that state.", "The rest of the states lies in shells that aren't named, such as most elements' outer s, or in no orbital, as between the atoms. Most metals' empty p shells aren't projected on, so their neighbours' counts and shares take in part of that weight.", "The remaining notes are on the crystal's structure and ground state.", "The gap in r²SCAN+rVV10 is typically 20 to 30% too narrow, by our tests."], "caution": "The crystal's structure or ground state is in some doubt; see the notes after the results.", "values": {"filled_shells": {"Zr 4d": {"electrons_per_atom": 2.7, "centre_eV": null, "lower_mark_eV": null, "upper_mark_eV": -0.8}, "S 3p": {"electrons_per_atom": 4.4, "centre_eV": -2.92, "lower_mark_eV": -5.6, "upper_mark_eV": -0.8}}, "shares_within_0.3_eV_of_the_valence_band_top_percent": {"S 3p": 83, "Zr 4d": 14, "the rest": 3}, "shares_within_0.3_eV_of_the_conduction_band_bottom_percent": {"Zr 4d": 74, "S 3p": 14, "the rest": 12}, "shares_of_the_highest_filled_state_percent": {"S 3p": 80, "Zr 4d": 17, "the rest": 2}, "shares_of_the_lowest_empty_state_percent": {"Zr 4d": 75, "S 3p": 13, "the rest": 11}}, "structure": {"cell": {"a": 5.144, "b": 18.237, "c": 3.637}, "sites": [["Zr", "4c", 0, 0.1742, 0.25], ["S", "4c", 0, 0.7233, 0.25], ["S", "8g", 0.2015, 0.9118, 0.25]], "relaxed_in": "r²SCAN+rVV10", "starting_structure": "a calculated one from the Alexandria database"}, "ground_state": {"method": "r²SCAN+rVV10", "program": "our DFT code", "energy_above_hull_meV_per_atom": 7, "magnetic_order": "none"}, "notes_on_the_results": {"notes": ["Part of Zr 4d lies far down, among the s bands, which pull its lower mark down to −10.4 eV, and can pull its centre too, which comes out at −3.25 eV, so neither is given as a value.", "The remaining notes are on the crystal's structure and ground state.", "The crystal lies 7 meV per atom above another structure of this formula, one from the Materials Project in space group P2_1/m."]}, "run_times": {"this_property": ["Our DFT code, r²SCAN+rVV10 single point with density of states (8 atoms, 175 k-points, 1,815-point k-mesh for the density of states): 13 s on 16 vCPUs (AMD EPYC)."]}}